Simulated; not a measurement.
{"formula": "YCu9Sn2", "space_group": "P4/mbm", "property": "orbital make-up of the electronic states", "method": {"name": "r²SCAN, with Löwdin's projections of the states", "program": "our DFT code", "known_error": "In our tests on 61 crystals, our DFT code and VASP agreed within 0.05 eV on a centre and 1 point on a share nine times in ten, but another choice of orbitals often changes a share by 10 to 60% of itself, and typically moves a centre by 0.1 eV, or by 0.3 for an early metal's d and 0.7 for a metal's p."}, "notes": ["Our DFT code projects the states on free atoms' orbitals, made orthogonal by Löwdin's method, and our own script averages over energy, so counts and shares are approximate.", "A shell's centre is the mean energy of the middle 80% of its filled states, over all its element's atoms, and its marks are the means around their 10% and 90% points. Its count includes its share of the bonds, so a formally empty shell has one too.", "Energies are from the Fermi level, and states are counted down to −12 eV, or −17 for Y 4d, Sn 5s and Sn 5p. A shell may have gaps between its marks, so its centre is a mean and needn't be a level. Weight in a distant band can pull a mark far out, and the centre too.", "Densities of states are of both spins, and are converged to about 5%, except beside narrow peaks and in dips. Those at the Fermi level are averaged over about 0.1 eV, so beside a steep edge they take in its tail.", "The rest of the states lies in shells that aren't named, such as most elements' outer s, or in no orbital, as between the atoms. Most metals' empty p shells aren't projected on, so their neighbours' counts and shares take in part of that weight.", "The d shell of Y is wide enough to take in part of the neighbours' states, so its weight in the filled states and at the Fermi level can be too high.", "These states are calculated without spin–orbit coupling, which would split Sn 5p.", "The remaining notes are on the crystal's structure and ground state.", "r²SCAN puts grey tin, the reference for Sn, about 0.1 eV per atom too far below white tin, the metal (against the real difference in Mehl et al., arXiv:2010.07168). So a metal's formation energy can be about 0.1 eV too high for each Sn atom, as our fit to measured intermetallics also finds, with a wide scatter. That changes its energy above the hull only where elemental Sn is a competing phase."], "values": {"filled_shells": {"Y 4d": {"electrons_per_atom": 2.3, "centre_eV": -2.72, "lower_mark_eV": -6.4, "upper_mark_eV": -0.4}, "Cu 3d": {"electrons_per_atom": 9.8, "centre_eV": -3.13, "lower_mark_eV": -4.5, "upper_mark_eV": -1.9}, "Sn 5s": {"electrons_per_atom": 1.4, "centre_eV": -8.02, "lower_mark_eV": -10.5, "upper_mark_eV": -2.2}, "Sn 5p": {"electrons_per_atom": 3.3, "centre_eV": -3.68, "lower_mark_eV": -7.1, "upper_mark_eV": -0.6}}, "states_at_the_fermi_level_per_eV_per_atom": 0.21, "mean_states_per_eV_per_atom_in_ranges_from_the_fermi_level": {"−1.5 to 0 eV": 0.45, "−0.3 to 0 eV": 0.27, "0 to 0.3 eV": 0.24, "0 to 1.5 eV": 0.27}, "shares_at_the_fermi_level_percent": {"Cu 3d": 23, "Sn 5p": 21, "Y 4d": 18, "Sn 5s": 2, "the rest": 36}, "states_at_the_fermi_level_per_eV_per_atom_of_its_element": {"Y 4d": 0.47, "Cu 3d": 0.065, "Sn 5s": 0.025, "Sn 5p": 0.27}}, "structure": {"cell": {"a": 8.365, "c": 4.964}, "sites": [["Y", "2a", 0, 0, 0], ["Cu", "2c", 0, 0.5, 0.5], ["Cu", "8j", 0.0664, 0.203, 0.5], ["Cu", "8k", 0.172, 0.672, 0.246], ["Sn", "4g", 0.3705, 0.8705, 0]], "relaxed_in": "r²SCAN", "starting_structure": "a calculated one from the Alexandria database"}, "ground_state": {"method": "r²SCAN", "program": "our DFT code", "energy_above_hull_meV_per_atom": 19, "magnetic_order": "none"}, "notes_on_the_results": {"notes": ["Within 1.5 eV of the Fermi level the density of states, per eV and atom and averaged over about 0.1 eV, is highest (0.54) at −0.55 eV. Within 1.5 eV of the Fermi level it is lowest (0.19) at +1.20 eV."]}, "run_times": {"this_property": ["Our DFT code, r²SCAN single point with density of states (24 atoms, 175 k-points, 832-point k-mesh for the density of states): 75 s on 16 vCPUs (Intel Xeon)."]}}